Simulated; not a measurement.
{"material": "amorphous SiO₂/largely crystalline HfO₂ with an oxide layer of 75% Sm and 25% Ti", "family": "dipole layers between amorphous silica and largely crystalline hafnia", "design": {"dopant": "Ti", "codopant": "Sm", "share": 75}, "added_cations_1e14_per_cm2": {"Sm": 5.44, "Ti": 1.81}, "method": "Learned potentials made this structure. NEP89 quenched the two films, and PET-MAD relaxed them, and then, with every mass set to 25 u, melted the middle of the stack at 5000 K, held it at 3200 K for 4.5 ps, cooled it to 1400 K in 9 ps and then to 100 K, and relaxed it. r²SCAN in our DFT code at 500 eV (PAW, Γ point, dipole correction) then relaxed it for up to 12 steps, towards 0.12 eV/Å. Atoms tagged 0 stayed where the potentials put them, and those tagged 2 moved as one body. The undoped stacks' and crystalline oxides' values were calculated beforehand in our DFT code, with the same PAW files. A threshold shift is the vacuum step of a blank, which is the same stack with a layer of HfO₂, less this stack's. The learned potential is poor for open 4f shells, so it melted Y in place of Sm, and only the DFT relaxation tells the two apart. There Sm is trivalent, with its 4f electrons held in the core, so their levels are left out of the gap.", "check_against_measurements": "This method missed its check: for six elements, differences between mean shifts were 0.32 V off, where 0.25 was allowed and predicting no change gives 0.44. That supports a large change's direction, and not its size. The other quantities are unchecked. No measured shift was compared for Sm. Measured with Ti alone, in other stacks: about +0.25 V for 1 nm of its oxide (Maeng et al., Applied Physics Letters 96, 082905, 2010).", "limits": "There is no silicon channel, gate metal or fixed charge, and the layer was put at the interface by hand. The potentials have no explicit long-range electrostatics. PET-MAD's energies favour large dipoles more than r²SCAN's do, so it probably exaggerates differences between layers. The slab's free faces can set its gap. The melt's height is fixed by an assumed volume for each oxide, which the added thickness mostly repeats.", "note": "This is one small glass. Its step scatters from glass to glass by 0.6 to 1.2 V, depending on the layer, so only the mean of many is a prediction. A state's shares are as our DFT code divides it among the atoms, and another division would give other shares.", "caution": "Some of these results are doubtful; see the notes after them.", "zero_of_the_shifts": "The blank only adds HfO₂ to HfO₂, which should shift nothing, yet its vacuum step lies 0.26 ± 0.05 V from that of the stack with no layer, for an unknown cause. So the zero of these shifts is unsure by about that much, and those from the blank were mostly more negative than the measured ones.", "threshold_shift_of_all_cells_V": {"mean": -0.375, "standard_error": 0.073, "cells": 128, "mean_from_the_stack_with_no_layer": -0.11}, "r2SCAN": {"vacuum_step_hafnia_less_silica_eV": -0.151, "slab_gap_eV": 2.008, "highest_filled_state_shares": {"Si": 0.0, "O": 0.95, "Hf": 0.05, "Sm": 0.0, "Ti": 0.0}, "lowest_empty_state_shares": {"Si": 0.02, "O": 0.23, "Hf": 0.0, "Sm": 0.02, "Ti": 0.72}, "threshold_shift_V": -1.701, "largest_force_left_eV_per_angstrom": 0.142, "dopants": {"Sm": {"effective_coordination_number": 5.03, "oxygen_bond_angstrom": 2.3, "share_of_its_oxygens_on_Si": 0.42, "share_of_its_oxygens_on_Hf": 0.62}, "Ti": {"effective_coordination_number": 3.8, "oxygen_bond_angstrom": 1.82, "share_of_its_oxygens_on_Si": 0.5, "share_of_its_oxygens_on_Hf": 0.25}}, "Si_O_Si_bridges": 40, "oxygens_on_one_Si": 16, "O_O_bonds": 0}, "structure_from_the_learned_potentials": {"cell_angstrom": [10.5, 10.5, 29.0], "elements": "Si Si Si O O O O O Si O O O O O O O O O Si O Si O O O Si O O O O O Si O Si O O Si Si O Si Si Si O O O Si O O O Si O O Si O Si Si O O O O O O O O Si O O O Si Si O Si Si Hf O O Hf Hf O Hf O O O O O O Hf O Hf O Hf Hf O O Hf Hf O O O O Hf O O Hf O O O O Hf Hf Hf O Hf O O O O O Hf O O O O O Hf O Hf Hf O Hf O O O Hf O Hf O O O O O Hf O O O O O O O O O O O Sm O O Sm O Ti O Sm Sm Sm Sm Ti O", "tags": "101000110010010110110100101010110101100011110110011011010001100101011000122122212221121222221212122211121121112211112121112121221111222221211121111111111111111111111", "positions_angstrom": [[5.281, 9.575, 10.409], [5.356, 6.507, 5.734], [5.53, 1.545, 9.056], [4.18, 5.397, 5.573], [1.628, 4.806, 5.502], [1.114, 8.47, 7.668], [6.936, 3.7, 10.945], [0.672, 3.583, 9.314], [8.049, 5.33, 5.946], [6.78, 2.412, 8.399], [9.411, 2.711, 13.235], [6.089, 2.103, 5.882], [2.906, 4.525, 7.798], [1.241, 3.204, 11.878], [0.042, 10.028, 5.87], [0.162, 0.667, 12.087], [4.48, 2.076, 10.214], [6.75, 5.894, 5.141], [3.237, 5.499, 9.106], [5.705, 9.408, 11.92], [1.043, 8.726, 6.076], [5.494, 8.137, 9.638], [2.514, 9.02, 5.517], [9.442, 9.755, 8.202], [0.49, 1.972, 9.268], [4.476, 9.098, 7.42], [3.736, 10.053, 10.192], [7.927, 3.803, 6.455], [9.119, 8.97, 11.845], [8.487, 1.21, 6.651], [0.353, 2.121, 12.789], [1.842, 1.352, 9.889], [0.017, 8.71, 8.826], [9.343, 5.25, 14.902], [3.513, 2.834, 5.861], [2.92, 1.322, 13.761], [8.282, 8.879, 15.389], [0.571, 7.324, 5.416], [4.574, 1.642, 6.234], [4.758, 7.742, 8.254], [0.899, 4.318, 10.745], [1.409, 1.87, 14.017], [6.2, 0.192, 9.624], [7.844, 7.73, 14.346], [0.358, 5.767, 5.855], [9.491, 1.9, 9.978], [0.64, 9.262, 10.239], [5.62, 6.753, 7.317], [9.351, 6.058, 8.381], [4.763, 4.154, 12.386], [8.653, 4.772, 9.058], [4.083, 9.208, 5.84], [2.069, 5.381, 10.303], [5.124, 3.614, 13.887], [9.804, 0.37, 7.074], [9.714, 7.338, 9.257], [4.896, 7.964, 5.115], [0.142, 5.61, 7.476], [4.504, 1.344, 7.838], [7.861, 10.33, 14.845], [4.678, 5.176, 9.934], [0.369, 1.413, 7.778], [4.37, 0.25, 5.416], [5.688, 4.818, 11.216], [9.456, 5.36, 5.12], [1.031, 8.904, 13.008], [3.315, 7.041, 8.421], [0.097, 9.545, 11.789], [3.242, 1.04, 10.611], [8.207, 6.273, 7.267], [3.06, 4.377, 6.174], [7.349, 2.369, 6.863], [3.313, 4.251, 16.446], [9.903, 5.153, 23.829], [6.407, 7.96, 23.884], [6.392, 7.667, 18.304], [1.157, 9.111, 23.453], [9.905, 10.403, 23.83], [8.154, 3.861, 23.458], [7.986, 0.879, 18.159], [1.155, 7.641, 22.062], [1.154, 5.117, 21.87], [2.904, 5.154, 23.824], [9.846, 4.705, 11.269], [10.491, 5.442, 17.579], [2.905, 1.278, 22.354], [7.693, 8.535, 16.886], [8.157, 9.11, 23.457], [6.402, 2.711, 23.885], [6.404, 1.274, 22.359], [1.155, 3.861, 23.452], [8.153, 2.39, 22.071], [6.268, 3.895, 19.956], [2.906, 6.527, 22.354], [8.012, 5.087, 19.746], [4.664, 10.367, 21.872], [3.037, 9.005, 19.688], [2.906, 7.964, 23.88], [4.66, 5.118, 21.873], [4.656, 3.861, 23.455], [1.306, 0.55, 18.282], [9.729, 2.696, 16.189], [3.074, 7.637, 18.05], [8.156, 7.64, 22.068], [4.718, 9.064, 17.71], [2.996, 2.266, 16.707], [8.154, 5.114, 21.874], [4.582, 5.06, 19.696], [1.359, 9.151, 14.94], [1.062, 9.76, 19.737], [4.658, 7.642, 22.066], [9.903, 1.275, 22.357], [2.938, 6.403, 20.184], [2.95, 3.863, 20.112], [4.842, 6.47, 18.094], [6.361, 6.412, 20.201], [8.154, 10.365, 21.875], [2.817, 2.3, 18.826], [6.404, 5.151, 23.831], [9.891, 0.912, 20.257], [4.55, 3.669, 18.133], [6.741, 3.391, 13.939], [1.154, 10.366, 21.87], [8.144, 10.296, 19.811], [9.908, 7.963, 23.88], [4.663, 10.151, 19.766], [4.659, 9.111, 23.455], [1.153, 2.39, 22.063], [1.304, 5.207, 19.501], [6.468, 9.06, 19.735], [2.953, 0.008, 14.744], [1.034, 3.332, 18.709], [6.406, 6.525, 22.358], [4.656, 2.392, 22.065], [9.904, 6.526, 22.356], [6.406, 10.401, 23.833], [2.906, 10.404, 23.823], [6.238, 2.021, 16.484], [2.903, 2.713, 23.878], [9.975, 8.861, 15.691], [6.479, 2.399, 18.561], [2.956, 0.967, 20.312], [9.906, 2.713, 23.882], [2.359, 8.031, 16.116], [2.574, 5.568, 17.82], [1.617, 4.42, 15.432], [4.636, 4.629, 15.023], [9.919, 5.935, 20.157], [6.427, 1.112, 20.243], [3.078, 1.012, 12.204], [6.643, 5.99, 11.865], [7.895, 6.332, 18.18], [7.978, 1.916, 15.172], [1.154, 7.909, 18.642], [4.65, 1.136, 18.444], [9.972, 1.941, 18.239], [8.319, 3.431, 18.658], [8.609, 3.505, 10.232], [4.261, 2.187, 14.177], [9.733, 7.474, 17.722], [7.297, 8.107, 12.35], [8.369, 4.729, 13.169], [4.546, 0.677, 16.365], [10.444, 4.439, 16.06], [9.58, 8.999, 19.36]]}, "structure_after_r2SCAN": {"cell_angstrom": [10.5, 10.5, 29.0], "elements": "Si Si Si O O O O O Si O O O O O O O O O Si O Si O O O Si O O O O O Si O Si O O Si Si O Si Si Si O O O Si O O O Si O O Si O Si Si O O O O O O O O Si O O O Si Si O Si Si Hf O O Hf Hf O Hf O O O O O O Hf O Hf O Hf Hf O O Hf Hf O O O O Hf O O Hf O O O O Hf Hf Hf O Hf O O O O O Hf O O O O O Hf O Hf Hf O Hf O O O Hf O Hf O O O O O Hf O O O O O O O O O O O Sm O O Sm O Ti O Sm Sm Sm Sm Ti O", "tags": "101000110010010110110100101010110101100011110110011011010001100101011000122122212221121222221212122211121121112211112121112121221111222221211121111111111111111111111", "positions_angstrom": [[5.212, 9.611, 10.368], [5.356, 6.507, 5.734], [5.548, 1.547, 9.042], [4.18, 5.397, 5.573], [1.628, 4.806, 5.502], [1.114, 8.47, 7.668], [6.997, 3.707, 10.888], [0.649, 3.637, 9.34], [8.049, 5.33, 5.946], [6.78, 2.412, 8.399], [9.495, 2.743, 13.035], [6.089, 2.103, 5.882], [2.906, 4.525, 7.798], [1.349, 3.206, 11.838], [0.042, 10.028, 5.87], [0.222, 0.654, 12.006], [4.508, 2.078, 10.199], [6.75, 5.894, 5.141], [3.28, 5.498, 9.091], [5.576, 9.552, 11.904], [1.043, 8.726, 6.076], [5.472, 8.148, 9.651], [2.514, 9.02, 5.517], [9.442, 9.755, 8.202], [0.485, 2.023, 9.249], [4.476, 9.098, 7.42], [3.69, 10.078, 10.061], [7.927, 3.803, 6.455], [9.165, 9.026, 11.782], [8.487, 1.21, 6.651], [0.446, 2.106, 12.7], [1.858, 1.425, 9.828], [0.017, 8.71, 8.826], [9.718, 5.275, 15.052], [3.513, 2.834, 5.861], [2.97, 1.23, 13.691], [8.345, 8.434, 15.15], [0.571, 7.324, 5.416], [4.574, 1.642, 6.234], [4.758, 7.742, 8.254], [0.97, 4.366, 10.767], [1.453, 1.759, 13.946], [6.194, 0.169, 9.578], [8.093, 7.202, 14.086], [0.358, 5.767, 5.855], [9.5, 1.936, 9.974], [0.701, 9.247, 10.2], [5.62, 6.753, 7.317], [9.351, 6.058, 8.381], [4.818, 4.134, 12.29], [8.693, 4.798, 9.126], [4.083, 9.208, 5.84], [2.145, 5.395, 10.3], [5.215, 3.532, 13.752], [9.804, 0.37, 7.074], [9.707, 7.348, 9.244], [4.896, 7.964, 5.115], [0.142, 5.61, 7.476], [4.504, 1.344, 7.838], [7.641, 9.728, 14.451], [4.737, 5.167, 9.857], [0.369, 1.413, 7.778], [4.37, 0.25, 5.416], [5.752, 4.82, 11.142], [9.456, 5.36, 5.12], [1.084, 8.841, 12.931], [3.315, 7.041, 8.421], [0.169, 9.532, 11.744], [3.243, 1.061, 10.541], [8.207, 6.273, 7.267], [3.06, 4.377, 6.174], [7.349, 2.369, 6.863], [3.542, 3.789, 16.292], [10.102, 4.572, 23.603], [6.605, 7.379, 23.658], [6.579, 7.104, 18.106], [1.356, 8.53, 23.227], [10.104, 9.822, 23.604], [8.353, 3.28, 23.232], [8.116, 0.312, 17.923], [1.354, 7.06, 21.836], [1.352, 4.536, 21.645], [3.103, 4.573, 23.598], [9.973, 4.836, 11.329], [10.716, 4.756, 17.501], [3.104, 0.697, 22.128], [7.754, 8.001, 16.593], [8.356, 8.529, 23.231], [6.601, 2.13, 23.659], [6.603, 0.693, 22.134], [1.353, 3.28, 23.226], [8.351, 1.809, 21.845], [6.486, 3.344, 19.755], [3.105, 5.946, 22.128], [8.236, 4.532, 19.517], [4.862, 9.786, 21.646], [3.213, 8.452, 19.477], [3.105, 7.383, 23.654], [4.859, 4.537, 21.647], [4.854, 3.28, 23.229], [1.469, -0.192, 17.902], [9.778, 2.303, 15.828], [3.231, 7.118, 17.882], [8.354, 7.059, 21.842], [4.886, 8.534, 17.508], [3.165, 1.795, 16.531], [8.353, 4.533, 21.648], [4.812, 4.534, 19.499], [1.444, 9.004, 14.874], [1.2, 9.176, 19.49], [4.856, 7.061, 21.84], [10.102, 0.694, 22.131], [3.148, 5.849, 19.965], [3.205, 3.316, 19.909], [5.009, 5.953, 17.89], [6.572, 5.858, 19.965], [8.353, 9.784, 21.649], [3.061, 1.795, 18.636], [6.603, 4.57, 23.605], [10.114, 0.3, 19.992], [4.79, 3.168, 17.917], [6.829, 3.289, 13.795], [1.352, 9.786, 21.644], [8.332, 9.738, 19.583], [10.107, 7.382, 23.654], [4.845, 9.603, 19.552], [4.857, 8.53, 23.229], [1.352, 1.809, 21.837], [1.496, 4.627, 19.346], [6.648, 8.515, 19.51], [3.026, -0.166, 14.55], [1.232, 2.708, 18.622], [6.605, 5.944, 22.132], [4.854, 1.811, 21.839], [10.103, 5.945, 22.13], [6.604, 9.82, 23.607], [3.105, 9.823, 23.597], [6.428, 1.56, 16.232], [3.102, 2.132, 23.652], [9.99, 8.681, 15.446], [6.684, 1.874, 18.354], [3.11, 0.395, 20.053], [10.104, 2.132, 23.656], [2.392, 7.756, 15.941], [2.743, 5.045, 17.63], [1.841, 4.025, 15.272], [4.808, 4.519, 14.944], [10.11, 5.359, 19.969], [6.619, 0.56, 20.02], [3.079, 0.967, 12.121], [6.637, 6.028, 11.781], [8.083, 5.775, 17.929], [8.021, 1.517, 14.72], [1.324, 7.28, 18.486], [4.86, 0.612, 18.237], [10.178, 1.333, 17.876], [8.522, 2.878, 18.435], [8.739, 3.576, 10.376], [4.302, 2.14, 14.042], [9.955, 6.872, 17.318], [7.255, 8.214, 12.258], [8.44, 4.977, 13.343], [4.789, 0.055, 16.137], [10.67, 3.986, 15.882], [9.715, 8.435, 19.023]]}, "notes_on_the_results": {"known_limit": "Where our DFT code holds a lanthanide's 4f shell in the core, it uses pslibrary's PAW files with an added f projector. That projector was set by agreement with VASP, so a repeat in VASP isn't wholly independent. "}, "run_times": ["melt and quench of 2 cells with the learned potential PET-MAD, 64 runs (165 atoms): 2,816 to 5,030 s each on 4 vCPUs (AMD EPYC, Intel Xeon).", "r²SCAN relaxation in our DFT code, 128 runs (165 atoms): 167 to 1,316 s each on 16 vCPUs (AMD EPYC, Intel Xeon).", "HSE06 single point in our DFT code, 4 runs (165 atoms): 504 to 948 s each on 16 vCPUs (AMD EPYC, Intel Xeon)."]}